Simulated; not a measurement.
{"material": "Al0.67Sc0.33N with In on 8.33% of the cation sites, stress-free", "wanted": "its permittivity, stiffness and piezoelectric constants", "series": ["Wurtzites with 4 In on cation sites, in a cell of 48 formula units, stress-free: the host changes", "Al0.67Sc0.33N with 4 X on cation sites, in a cell of 48 formula units, stress-free: the element X changes", "Al0.67Sc0.33N with n In on cation sites, in a cell of 48 formula units, stress-free: the number n changes"], "method": "Plane-wave PAW DFT in our DFT code, at 0 K, in a neutral periodic cell of 48 formula units, Al28Sc16In4N48, with a smooth cutoff centred at 570 eV (510 in HSE06). Structures were searched with the learned potential PET-MAD, and relaxed on the forces of r²SCAN+rVV10. The cations are in one fixed quasi-random arrangement. The cell's a and c are relaxed, and it keeps its hexagonal shape. Values in r²SCAN, PBEsol, LDA and HSE06 are each relaxed again in that functional, on its own lattice. Gaps are between the last filled and the first empty level on four k-points that include Γ, after a search for lower electronic states. Optical permittivities and Born charges are by perturbation theory, on k-points that our DFT code refines. The ions' harmonic response, the stiffness and the Berry phases are by finite differences on the k-point (¼, ¼, ¼), and in HSE06 on those four points.", "definitions": "Permittivities are relative and at fixed strain, stiffnesses are at fixed field, and piezoelectric constants are the proper ones. All are those of one domain, with no part from moving walls, hopping defects or a change of phase. Axis 3 is c, from a cation to the anion that it bonds along c, and the tensors are averaged about it. d33f = e33/C33 and e31f = e31 − e33·C13/C33 are a clamped film's, kt² = e33²/(e33² + ε₀·ε33·C33), and the sound speed is the longitudinal one at open circuit. The effective polar frequency is that at which one vibration with all the Born charges' strength would give the ions' part of the permittivity. The shifts are means along axis 3, for a field or a strain along it, and linearity is tested only there. Coordinations are Hoppe's effective ones.", "known_errors": ["Mean errors of r²SCAN+rVV10 against measurements at room temperature, with marks that were set beforehand: undoped wurtzites' stiffness, 5% on 15 values (mark 10%); undoped wurtzites' piezoelectric constants, 17% on 6 values (mark 20%); undoped wurtzites' static permittivity, 8% on 5 values (mark 15%); AlScN's stiffness, 5% on 14 values (mark 10%) and 8% on 6 changes with doping (mark 50%); AlScN's piezoelectric constants e, 10% on 11 values (mark 20%) and 22% on 2 changes with doping (mark 50%); AlScN's piezoelectric constants d, 13% on 7 values (mark 30%); d33 in wurtzite alloys other than AlScN, 57% on 4 values (mark 30%), which misses; their gain in d33, 37% on 6 changes with doping (mark 50%); AlN alloys' coupling, 36% on 7 values (mark 30%) and 65% on 2 changes with doping (mark 50%), which misses; AlN alloys' sound speed, 6% on 5 values (mark 7%) and 20% on 3 changes with doping (mark 50%); AlN alloys' static permittivity, 19% on 8 values (mark 20%); wurtzites' optical permittivity, 12% on 11 values (mark 10%) and 37% on 5 changes with doping (mark 50%), which misses.", "For AlN and its alloys alone, the sizes were off by these amounts: static permittivity −35 to +15% (9 values); constants e −13 to +24% (14 values); constants d −22 to +28% (9 values); coupling −4 to +94% (7 values); stiffness −16 to +14% (19 values); optical permittivity −6 to −3% (3 values).", "Most alloys' measured values are films' or resonators', and laboratories differ by up to about half, so that error may not all be the method's. Strained films, GaN's piezoelectric constants and hosts other than AlN, GaN and ZnO weren't checked against measurements.", "Against denser k-meshes, in three alloys, the semilocal permittivities, stiffnesses and e33 moved by 0.2% at most, and the shears' e by under 2%.", "In 8 polar cells VASP, along our DFT code's patterns of shifts, differed on average by 12.6% in the ions' part of ε33, 1.2% in e33 and 0.3% in C33.", "In 12 nitride alloys, the standard deviation between two or three quasi-random arrangements was 0 to 8% in e33, 1 to 12% in d33f and 0 to 5% in ε33."], "phases": {"wurtzite": {"static_permittivity_33": {"r²SCAN+rVV10": 13.0, "r²SCAN": 12.99, "PBEsol": 13.9, "LDA": 13.71, "HSE06": 12.76}, "static_permittivity_11": {"r²SCAN+rVV10": 9.71, "r²SCAN": 9.76, "PBEsol": 10.29, "LDA": 10.09, "HSE06": 9.49}, "optical_permittivity_33": {"r²SCAN+rVV10": 5.4, "r²SCAN": 5.38, "PBEsol": 5.93, "LDA": 5.86, "HSE06": 5.11}, "optical_permittivity_11": {"r²SCAN+rVV10": 5.14, "r²SCAN": 5.12, "PBEsol": 5.59, "LDA": 5.54, "HSE06": 4.88}, "e33_C_per_m2": {"r²SCAN+rVV10": 2.35, "r²SCAN": 2.25, "PBEsol": 2.45, "LDA": 2.61, "HSE06": 2.33}, "e31_C_per_m2": {"r²SCAN+rVV10": -0.7, "r²SCAN": -0.67, "PBEsol": -0.72, "LDA": -0.76, "HSE06": -0.68}, "e15_C_per_m2": {"r²SCAN+rVV10": -0.27, "r²SCAN": -0.26, "PBEsol": -0.28, "LDA": -0.29, "HSE06": -0.26}, "d33_pm_per_V": {"r²SCAN+rVV10": 20.7, "r²SCAN": 18.9, "PBEsol": 25.2, "LDA": 27.7, "HSE06": 20.1}, "d31_pm_per_V": {"r²SCAN+rVV10": -7.7, "r²SCAN": -7.0, "PBEsol": -9.3, "LDA": -10.2, "HSE06": -7.4}, "d15_pm_per_V": {"r²SCAN+rVV10": -2.9, "r²SCAN": -2.7, "PBEsol": -3.2, "LDA": -3.2, "HSE06": -2.7}, "d33f_pm_per_V": {"r²SCAN+rVV10": 11.15, "r²SCAN": 10.51, "PBEsol": 12.77, "LDA": 13.37, "HSE06": 11.01}, "e31f_C_per_m2": {"r²SCAN+rVV10": -2.16, "r²SCAN": -2.01, "PBEsol": -2.35, "LDA": -2.59, "HSE06": -2.11}, "thickness_coupling_kt2_percent": {"r²SCAN+rVV10": 18.6, "r²SCAN": 17.1, "PBEsol": 20.3, "LDA": 22.3, "HSE06": 18.5}, "C33_GPa": {"r²SCAN+rVV10": 211, "r²SCAN": 214, "PBEsol": 192, "LDA": 195, "HSE06": 212}, "C11_GPa": {"r²SCAN+rVV10": 296, "r²SCAN": 295, "PBEsol": 280, "LDA": 293, "HSE06": 299}, "C12_GPa": {"r²SCAN+rVV10": 147, "r²SCAN": 143, "PBEsol": 143, "LDA": 153, "HSE06": 145}, "C13_GPa": {"r²SCAN+rVV10": 131, "r²SCAN": 127, "PBEsol": 128, "LDA": 137, "HSE06": 129}, "C44_GPa": {"r²SCAN+rVV10": 94, "r²SCAN": 94, "PBEsol": 88, "LDA": 92, "HSE06": 96}, "sound_speed_along_c_km_per_s": {"r²SCAN+rVV10": 8.27, "r²SCAN": 8.28, "PBEsol": 7.97, "LDA": 8.04, "HSE06": 8.28}, "gap_eV": {"r²SCAN+rVV10": 3.55, "r²SCAN": 3.57, "PBEsol": 3.06, "LDA": 3.18, "HSE06": 4.33}, "lattice_constants_A": {"r²SCAN+rVV10": [3.293, 5.071], "r²SCAN": [3.296, 5.089], "PBEsol": [3.296, 5.061], "LDA": [3.272, 5.006], "HSE06": [3.293, 5.074]}, "what_explains_them_in_r²SCAN+rVV10": {"c_over_a": 1.54, "mean_u": 0.3931, "least_and_most_buckling_of_a_column_A": [0.37, 0.66], "volume_per_cation_site_A3": 23.81, "density_g_per_cm3": 3.788, "by_element": {"Al": {"coordination": 4.0, "bond_A": 1.911, "bader_charge_e": 2.49, "born_charge_11_33_e": [2.65, 2.75], "shift_against_N_pm_per_MV_per_cm": 0.25, "shift_against_N_pm_per_percent_of_strain": 0.96}, "Sc": {"coordination": 4.0, "bond_A": 2.079, "bader_charge_e": 1.88, "born_charge_11_33_e": [2.99, 3.26], "shift_against_N_pm_per_MV_per_cm": 0.44, "shift_against_N_pm_per_percent_of_strain": 2.27}, "In": {"coordination": 4.0, "bond_A": 2.131, "bader_charge_e": 1.53, "born_charge_11_33_e": [2.69, 3.0], "shift_against_N_pm_per_MV_per_cm": 0.39, "shift_against_N_pm_per_percent_of_strain": 1.53}, "N": {"coordination": 3.8, "bond_A": 1.964, "bader_charge_e": -2.21, "born_charge_11_33_e": [-2.77, -2.94]}}, "largest_shear_stress_that_the_held_shape_leaves_GPa": 0.4, "effective_polar_frequency_11_33_per_cm": [593, 486], "ions'_part_of_the_permittivity_33": {"linear": 7.6, "between fields of ±1 MV/cm": 7.59}, "with_the_ions_clamped": {"e33_C_per_m2": -0.56, "C33_GPa": 357}, "ions'_part_of_e33_C_per_m2": {"linear": 2.91, "between strains of ±0.5%": 2.91}}}}, "changes": {"from": "AlN with Sc on 33.3% of the cation sites, stress-free", "the wurtzite phase's static permittivity along c": {"r²SCAN+rVV10": 0.07, "r²SCAN": 0.1, "PBEsol": -0.01, "LDA": -0.05, "HSE06": -0.02, "methods_agree_on_the_sign": "too close to tell"}, "the wurtzite phase's e33, in C/m²": {"r²SCAN+rVV10": -0.17, "r²SCAN": -0.16, "PBEsol": -0.24, "LDA": -0.24, "HSE06": -0.2, "methods_agree_on_the_sign": "yes"}, "the wurtzite phase's d33 with its plane clamped, in pm/V": {"r²SCAN+rVV10": -0.91, "r²SCAN": -0.81, "PBEsol": -1.75, "LDA": -1.92, "HSE06": -1.16, "methods_agree_on_the_sign": "yes"}, "the wurtzite phase's thickness coupling kt², in %": {"r²SCAN+rVV10": -2.4, "r²SCAN": -2.2, "PBEsol": -3.7, "LDA": -4.1, "HSE06": -2.9, "methods_agree_on_the_sign": "yes"}, "the wurtzite phase's C33, in GPa": {"r²SCAN+rVV10": 2, "r²SCAN": 1, "PBEsol": 7, "LDA": 8, "HSE06": 4, "methods_agree_on_the_sign": "too close to tell"}}, "r²SCAN+rVV10_structure_of_the_wurtzite_phase": {"cell_A": [[9.878, 0.0, 0.0], [0.0, 11.406, 0.0], [0.0, 0.0, 10.142]], "fractional_positions": {"Al": "0.9987 0.0081 0.0011; 0.1653 0.2396 0.0072; 0.9971 0.1572 0.2522; 0.9933 0.0044 0.5022; 0.1541 0.2490 0.4984; 0.9953 0.1589 0.7524; 0.1589 0.9275 0.2550; 0.9936 0.4969 0.5075; 0.9948 0.6734 0.7473; 0.1603 0.9223 0.7504; 0.3342 0.1679 0.2623; 0.5056 0.4069 0.2646; 0.5101 0.2466 0.5003; 0.3393 0.4958 0.0165; 0.4993 0.7539 0.9990; 0.5086 0.9218 0.2576; 0.5114 0.7546 0.5040; 0.5025 0.9148 0.7450; 0.8352 0.2380 0.0042; 0.6674 0.1606 0.2579; 0.6723 0.9983 0.5036; 0.8329 0.2419 0.5019; 0.6721 0.1586 0.7472; 0.8323 0.9257 0.2568; 0.6731 0.5038 0.5029; 0.8297 0.7541 0.5103; 0.6692 0.6772 0.7457; 0.8373 0.9228 0.7461", "Sc": "0.1641 0.4053 0.2400; 0.0000 0.4960 0.9928; 0.1632 0.7568 0.9882; 0.1618 0.7555 0.5032; 0.3302 0.9992 0.0070; 0.4997 0.2501 0.0008; 0.3352 0.9985 0.4825; 0.3314 0.1604 0.7358; 0.5046 0.4158 0.7364; 0.3391 0.6760 0.2384; 0.3338 0.4985 0.4817; 0.3409 0.6708 0.7506; 0.6674 0.9995 0.9943; 0.8295 0.4054 0.2532; 0.8320 0.7610 0.9877; 0.6656 0.6733 0.2525", "In": "0.1690 0.4108 0.7572; 0.9957 0.6756 0.2542; 0.8305 0.4076 0.7442; 0.6624 0.5032 0.0003", "N": "0.9961 0.0005 0.1918; 0.1650 0.2256 0.1950; 0.9944 0.1642 0.4399; 0.1468 0.4102 0.4474; 0.9992 0.0009 0.6895; 0.1470 0.2376 0.6842; 0.0009 0.1686 0.9429; 0.1821 0.4049 0.9764; 0.9941 0.4990 0.1933; 0.1691 0.7725 0.1952; 0.9840 0.6609 0.4651; 0.1471 0.9268 0.4395; 0.0009 0.5142 0.6951; 0.1568 0.7588 0.7120; 0.9958 0.6664 0.9328; 0.1534 0.9320 0.9371; 0.3368 0.0028 0.2247; 0.5020 0.2450 0.2113; 0.3321 0.1837 0.4524; 0.5192 0.4090 0.4537; 0.3322 0.9827 0.6915; 0.5165 0.2378 0.6874; 0.3237 0.1682 0.9423; 0.4839 0.4189 0.9403; 0.3485 0.4903 0.2101; 0.5046 0.7712 0.1839; 0.3473 0.6807 0.4481; 0.5206 0.9120 0.4433; 0.3350 0.5039 0.6828; 0.5148 0.7586 0.6886; 0.3426 0.6578 0.9662; 0.4946 0.9075 0.9319; 0.6670 0.0030 0.2029; 0.8322 0.2288 0.1926; 0.6700 0.1612 0.4457; 0.8322 0.4105 0.4634; 0.6682 0.9971 0.6949; 0.8344 0.2273 0.6872; 0.6762 0.1702 0.9341; 0.8329 0.3961 0.9577; 0.6551 0.4947 0.2118; 0.8262 0.7727 0.1915; 0.6714 0.6692 0.4565; 0.8346 0.9180 0.4483; 0.6678 0.5199 0.6892; 0.8336 0.7588 0.7002; 0.6540 0.6791 0.9334; 0.8469 0.9327 0.9310"}}, "run_times": ["one phase's search with PET-MAD, and its r²SCAN+rVV10 relaxations in our DFT code, 2 runs (96 atoms): 128 to 241 s each on 8 vCPUs (AMD EPYC).", "r²SCAN+rVV10 relaxations and responses to fields and strains, for 1 phase, in our DFT code (96 atoms): 68 s on one H200.", "the phases relaxed again in r²SCAN, in our DFT code, with steps from PET-MAD (96 atoms): 37 s on 8 vCPUs (AMD EPYC).", "r²SCAN relaxations and responses to fields and strains, for 1 phase, in our DFT code (96 atoms): 45 s on one H100.", "the phases relaxed again in PBEsol, in our DFT code, with steps from PET-MAD (96 atoms): 47 s on 8 vCPUs (AMD EPYC).", "PBEsol relaxations and responses to fields and strains, for 1 phase, in our DFT code (96 atoms): 37 s on one H200.", "the phases relaxed again in LDA, in our DFT code, with steps from PET-MAD (96 atoms): 48 s on 8 vCPUs (AMD EPYC).", "LDA relaxations and responses to fields and strains, for 1 phase, in our DFT code (96 atoms): 38 s on one H200.", "HSE06 relaxations and responses to fields and strains, for 1 phase, in our DFT code (96 atoms): 133 s on one H200."]}